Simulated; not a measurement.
{"formula": "Y2SnI2", "space_group": "P-3m1", "property": "orbital make-up of the electronic states", "method": {"name": "r²SCAN+rVV10, with Löwdin's projections of the states", "program": "our DFT code", "known_error": "In our tests on 61 crystals, our DFT code and VASP agreed within 0.05 eV on a centre and 1 point on a share nine times in ten, but another choice of orbitals often changes a share by 10 to 60% of itself, and typically moves a centre by 0.1 eV, or by 0.3 for an early metal's d and 0.7 for a metal's p."}, "notes": ["Our DFT code projects the states on free atoms' orbitals, made orthogonal by Löwdin's method, and our own script averages over energy, so counts and shares are approximate.", "A shell's centre is the mean energy of the middle 80% of its filled states, over all its element's atoms, and its marks are the means around their 10% and 90% points. Its count includes its share of the bonds, so a formally empty shell has one too.", "Energies are from the valence-band top, and states are counted down to −17 eV. A shell may have gaps between its marks, so its centre is a mean and needn't be a level. Weight in a distant band can pull a mark far out, and the centre too.", "The shares of the highest filled and the lowest empty state are means over any states that are degenerate with them. Those within 0.3 eV can differ, since a flatter band nearby can outweigh that state.", "The rest of the states lies in shells that aren't named, such as most elements' outer s, or in no orbital, as between the atoms. Most metals' empty p shells aren't projected on, so their neighbours' counts and shares take in part of that weight.", "The d shell of Y is wide enough to take in part of the neighbours' states, so its weight in the filled states can be too high.", "These states are calculated without spin–orbit coupling, which would split I 5p and Sn 5p, and could mix or swap the make-up of the band edges."], "caution": "The crystal's structure or ground state is in some doubt; see the notes after the results.", "values": {"filled_shells": {"Y 4d": {"electrons_per_atom": 1.9, "centre_eV": -2.56, "lower_mark_eV": null, "upper_mark_eV": -0.6}, "Sn 5s": {"electrons_per_atom": 1.4, "centre_eV": -7.05, "lower_mark_eV": -7.6, "upper_mark_eV": -5.7}, "Sn 5p": {"electrons_per_atom": 3.3, "centre_eV": -1.4, "lower_mark_eV": -3.0, "upper_mark_eV": -0.6}, "I 5p": {"electrons_per_atom": 5.3, "centre_eV": -3.97, "lower_mark_eV": -4.8, "upper_mark_eV": -3.0}}, "shares_within_0.3_eV_of_the_valence_band_top_percent": {"Y 4d": 47, "Sn 5p": 42, "I 5p": 9, "the rest": 1}, "shares_within_0.3_eV_of_the_conduction_band_bottom_percent": {"Y 4d": 89, "I 5p": 5, "Sn 5p": 3, "the rest": 4}, "shares_of_the_highest_filled_state_percent": {"Y 4d": 43, "Sn 5p": 42, "I 5p": 14, "the rest": 1}, "shares_of_the_lowest_empty_state_percent": {"Y 4d": 93, "I 5p": 3, "the rest": 4}}, "structure": {"cell": {"a": 4.363, "c": 10.677}, "sites": [["Y", "2d", "1/3", "2/3", 0.158], ["Sn", "1a", 0, 0, 0], ["I", "2d", "1/3", "2/3", 0.6615]], "relaxed_in": "r²SCAN+rVV10", "starting_structure": "a calculated one from the Alexandria database"}, "ground_state": {"method": "r²SCAN+rVV10", "program": "our DFT code", "energy_above_hull_meV_per_atom": 0, "magnetic_order": "none"}, "notes_on_the_results": {"notes": ["Part of Y 4d lies far down, among the s bands, which pull its lower mark down to −7.5 eV, so that isn't given as a value.", "The remaining notes are on the crystal's structure and ground state.", "In r²SCAN+rVV10, a gap as narrow as this crystal's is often half the real one, or less.", "Spin–orbit coupling takes the ground state's density of states at the Fermi level from 0.00 to 0.04 per eV per atom."]}, "run_times": {"this_property": ["Our DFT code, r²SCAN+rVV10 single point with density of states (5 atoms, 192 k-points, 1,350-point k-mesh for the density of states): 12 s on 16 vCPUs (Intel Xeon)."]}}